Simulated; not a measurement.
{"formula": "Ag2GeO2F2", "space_group": "C2/m", "property": "elastic stiffness", "method": {"name": "r²SCAN, from the stresses under small strains with the atoms relaxed, at 0 K", "program": "dft", "known_error": "In our tests of r²SCAN on semiconductors and insulators without moments, the bulk modulus was typically 6% from the measured one (167 crystals), and the shear modulus 4%, mostly too high (57)."}, "notes": ["The remaining notes are on the crystal's structure and ground state.", "r²SCAN puts Cu's and Ag's filled d levels too high, so such a compound's gap is typically 0.8 to 1.5 eV too narrow, and can close."], "caution": "Some of these results are doubtful; see the notes after them.", "values": {"bulk_modulus_GPa": null, "shear_modulus_GPa": null, "young_modulus_GPa": null, "poisson_ratio": null, "elastically_stable": null, "elastic_constants_GPa": null, "density_g_per_cm3": 7.0}, "structure": {"cell": {"a": 10.661, "b": 2.803, "c": 6.484, "beta": 118.59}, "sites": [["Ag", "4i", 0.1542, 0, 0.6872], ["Ge", "2a", 0, 0, 0], ["O", "4i", 0.3996, 0, 0.0495], ["F", "4i", 0.1359, 0, 0.3203]], "relaxed_in": "r²SCAN", "starting_structure": "a calculated one from the Alexandria database"}, "ground_state": {"method": "r²SCAN", "program": "dft", "energy_above_hull_meV_per_atom": 32, "magnetic_order": "none"}, "notes_on_the_results": {"notes": ["A strain of about 1% moves atoms by up to 1.06 Å, and that cell ends about 20 meV per atom below the relaxed crystal. So the crystal is unstable, or only a small barrier keeps it from a lower structure, and there are no reliable elastic constants. Atoms of the site Ag move furthest, one of them roughly along b, under the strain ε₂ = −1%, ε₄ = +1.5% (x along a and y in the plane of a and b).", "A linear fit to the stresses all the same gives, in GPa, C₁₁ = 138, C₁₂ = 30.7, C₁₃ = 101, C₂₂ = 307, C₂₃ = 42.8, C₃₃ = 177, C₄₄ = −2.0, C₅₅ = 43.2, C₆₆ = −72.2, C₁₅ = −35.9, C₂₅ = −6.6, C₃₅ = −40.6, C₄₆ = 41.0 (atoms relaxed under strains of about 1%, x along a and y in the plane of a and b). By those the crystal would be mechanically unstable, but such a fit can't show that it is. These numbers may be far off, and don't count as results.", "That fit includes the lower structure's stress, so its numbers aren't this crystal's."]}, "run_times": {"this_property": ["r²SCAN relaxation in a fixed cell for the elastic constants, 4 runs (7 atoms, 200 k-points): from 15 s (4 steps) to 24 s (5 steps) on 4 vCPUs (AMD EPYC), summing to 75 s.", "r²SCAN relaxation in a fixed cell for the elastic constants, 4 runs (7 atoms, 200 k-points): from 15 s to 18 s (both of those: 10 steps) on 16 vCPUs (AMD EPYC), summing to 68 s.", "Together these used 23 vCPU-minutes."]}}